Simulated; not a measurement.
{"formula": "Cu3AsSe2S2", "space_group": "C2", "property": "lattice thermal conductivity", "of": {"temperature_K": 300}, "method": {"name": "the phonons' Boltzmann equation with three-phonon, four-phonon and isotope scattering but none by electrons, and wave-like tunnelling between branches, on forces from r²SCAN", "program": "The DFT code, phono3py 4.13 and FourPhonon 1.3, with our own scripts for the force constants", "known_error": "In our test on six metals, against the lattice's part in published calculations that have the electrons' scattering, three came within 15% and three were about 2 to 4 times too high, and four carbides and nitrides that we checked for their high values were 4 to 9 times too high."}, "notes": ["Se and S are ordered here on sites with like surroundings, over which a real sample may mix them at random. The conductivity is the ordered model's. Scattering by disorder is left out, so the disordered alloy's may be several times lower, above all where it mixes unlike masses.", "The conductivity is a mean over directions, for the perfect lattice as it is at 0 K, whether or not that survives to this temperature.", "The force constants were fitted to the forces in 178 randomly displaced supercells, without the long-range forces of Born charges, which need a gap.", "In r²SCAN the crystal has no gap, or one of under 0.1 eV. Heat that electrons carry, which is most of a good metal's, is left out, and so is their scattering of phonons. In our test, InAs, InSb and black phosphorus, whose calculated gaps are under 0.1 eV, came within 13% of their measured conductivities. Cu, TiC and θ-TaN came within 15% of the lattice's part in published calculations that have that scattering, but W was 4 times as high. Al was about 2 to 3.5 times as high as published even without it. TiN, HfN, TaC and NbC, which were checked for their high values, were 4 to 9 times as high as published lattice parts.", "The strongest bonds set the cubic forces' share, which says little of a loosely held atom.", "The carriers' medians are weighted by the heat that each mode carries, and that of the free path needn't be the product of the other two. These medians follow whichever modes still carry the heat, so more scattering can raise them.", "Branches are counted from the lowest at each wavevector.", "The phonons' mesh has 1,430 wavevectors, and a listed mode's share of the heat is that of all its equivalent wavevectors together. The modes nearest Γ also stand for the longer waves that the mesh misses, so their shares, and those of the lowest frequencies, depend on the mesh.", "Tunnelling between branches is in the conductivity, and is left out of the shares of the heat and of the medians.", "An element's sites are numbered in the order in which the structure lists them.", "The heat capacity and the diffusivity too are the vibrations' alone.", "The supercells' electrons are smeared by 0.2 eV, which weakens any anomaly that comes from the Fermi surface.", "Wavevectors q are in the reciprocal axes of the conventional cell.", "The remaining notes are on the crystal's structure and ground state.", "r²SCAN puts Cu's and Ag's filled d levels too high, so such a compound's gap is typically 0.6 to 1.1 eV too narrow, and can close."], "structure": {"cell": {"a": 12.012, "b": 5.402, "c": 5.421, "beta": 116.32}, "sites": [["Cu", "2a", 0, 0, 0], ["Cu", "4c", 0.2502, 0.4807, 0.2779], ["As", "2b", 0, 0.4658, 0.5], ["Se", "4c", 0.1302, 0.7299, 0.8806], ["S", "4c", 0.1252, 0.2283, 0.3742]], "relaxed_in": "r²SCAN", "starting_structure": "a calculated one from the Open Quantum Materials Database"}, "values": {"conductivity_W_per_m_K": 3.6, "conductivity_by_axis_W_per_m_K": {"a": 3.6, "b": 3.6, "c": 3.8}, "principal_conductivities_W_per_m_K": [3.5, 3.6, 3.8], "isotopically_pure_conductivity_W_per_m_K": 3.6, "conductivity_in_100_nm_grains_W_per_m_K": 1.9, "conductivity_by_axis_within_one_100_nm_grain_W_per_m_K": {"a": 1.8, "b": 2.0, "c": 2.0}, "frequency_below_which_heat_is_carried_in_100_nm_grains_cm-1": {"50%": 45, "90%": 92}, "percent_of_heat_by_the_lowest_three_branches_in_100_nm_grains": 78, "lattice_thermal_diffusivity_mm2_per_s": 1.8, "isochoric_heat_capacity_MJ_per_m3_K": 1.97, "heat_carriers": {"median_free_path_nm": 96, "median_speed_km_per_s": 2.4, "median_lifetime_ps": 30, "percent_of_heat_capacity_that_carries_half_the_heat": 0.32}, "frequency_below_which_heat_is_carried_cm-1": {"50%": 31, "90%": 73}, "percent_of_heat_by_frequency_cm-1": {"0 to 20": 20, "20 to 30": 26, "30 to 40": 18, "40 to 50": 11, "50 to 60": 11, "60 to 70": 3, "70 to 80": 2, "80 to 90": 3, "90 to 100": 2, "over 100": 4}, "percent_of_heat_by_branch": {"1": 34, "2": 24, "3": 30, "4": 1, "5": 1, "6": 2, "7 to 24": 7}, "modes_that_carry_the_most_heat": [{"branch": 3, "at": "q = (0, 1/13, 0)", "equivalent_wavevectors": 2, "frequency_cm-1": 21, "speed_km_per_s": 4.4, "lifetime_ps": 140, "percent_of_heat": 4.3}, {"branch": 3, "at": "q = (1/5, 0, 0)", "equivalent_wavevectors": 2, "frequency_cm-1": 27, "speed_km_per_s": 4.3, "lifetime_ps": 110, "percent_of_heat": 4.2}, {"branch": 3, "at": "q = (0, 0, 1/11)", "equivalent_wavevectors": 2, "frequency_cm-1": 29, "speed_km_per_s": 4.6, "lifetime_ps": 85, "percent_of_heat": 3.7}, {"branch": 3, "at": "q = (1/5, 0, −1/11)", "equivalent_wavevectors": 2, "frequency_cm-1": 31, "speed_km_per_s": 4.6, "lifetime_ps": 60, "percent_of_heat": 2.6}, {"branch": 3, "at": "q = (1/5, 1/13, 0)", "equivalent_wavevectors": 4, "frequency_cm-1": 37, "speed_km_per_s": 4.5, "lifetime_ps": 30, "percent_of_heat": 2.0}, {"branch": 1, "at": "q = (1/5, 0, −1/11)", "equivalent_wavevectors": 2, "frequency_cm-1": 13, "speed_km_per_s": 2.4, "lifetime_ps": 150, "percent_of_heat": 1.9}, {"branch": 3, "at": "q = (0, 1/13, 1/11)", "equivalent_wavevectors": 4, "frequency_cm-1": 38, "speed_km_per_s": 4.7, "lifetime_ps": 25, "percent_of_heat": 1.8}, {"branch": 2, "at": "q = (1/5, 1/13, −1/11)", "equivalent_wavevectors": 4, "frequency_cm-1": 19, "speed_km_per_s": 2.5, "lifetime_ps": 85, "percent_of_heat": 1.8}], "heat_capacity_weighted_anharmonic_linewidth_percent_of_frequency": 3.3, "cubic_forces_at_classical_thermal_displacements_percent_of_harmonic": 25, "four_phonon_percent_of_heat_carrying_phonons_scattering": 11, "tunnelling_percent_of_conductivity": 3}, "ground_state": {"method": "r²SCAN", "program": "dft", "energy_above_hull_meV_per_atom": 24, "magnetic_order": "none"}, "notes_on_the_results": {"notes": ["The direction of the lowest principal value lies 4° from the normal to b and c.", "The conductivity would be 13% higher without four-phonon scattering, and unchanged in the relaxation-time approximation.", "Our own correction for the longest sound waves, which phono3py's mesh samples poorly, gives 17% of the conductivity.", "The grains' walls are taken to scatter every phonon. The conductivity in grains includes 0.12 W/(m K) of tunnelling, which was calculated again with the walls' scattering added to the modes' widths. The values by axis within one grain include tunnelling.", "Tunnelling isn't calculated again for the mean values without four-phonon scattering and with one isotope of each element, but is held at 0.12 W/(m K).", "By the fitted force constants, the lowest optical mode at Γ is 69 cm⁻¹, with 65% of its kinetic energy on Cu (36% on Cu2 and 29% on Cu1) and 27% on Se; and the lowest mode of the waves that double the cell, at the zone-boundary point q = (1, 0, 0), is 52 cm⁻¹, with 61% of its kinetic energy on Cu (59% on Cu2), 29% on Se and 10% on S. A mode can be low because its atoms are heavy, so these shares needn't show which atom is held most loosely.", "A separate calculation of its harmonic spectrum, by frozen waves, found no imaginary mode at its own wavevectors."]}, "run_times": {"this_property": ["Drawing of randomly displaced supercells: 1 s on 4 vCPUs (AMD EPYC).", "r²SCAN single point, 182 runs: from 10 s (24 atoms, 32 k-points) to 74 s (40 atoms, 72 k-points) on 16 vCPUs, summing to 75 min.", "phono3py and FourPhonon, phonon Boltzmann transport with three-phonon scattering and randomly sampled four-phonon processes, after a fit of force constants to given forces (8 atoms, 1,430 three-phonon q-points): 5.3 min on 16 vCPUs (Intel Xeon).", "Together these used 21 vCPU-hours."]}}